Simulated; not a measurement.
{"formula": "Ta6Mo5Sb", "space_group": "Immm", "property": "relaxed structure and formation energy", "method": {"name": "r²SCAN", "program": "dft", "known_error": "On alloys and other crystals with few anions or none in our tests, it missed measured formation enthalpies by 0.05 eV per atom and volumes by 1.5% on average. Its competing phases and elements may have used any of our builds. Put on one zero, their energies agreed within 0.13 meV per atom in nine of ten, but about one magnetic run in fifty ended in another state."}, "notes": ["A learned potential took the relaxation's first steps, and DFT finished it. No distortion of lower symmetry was looked for, except any that an order of spins or orbitals brings, so the crystal may be unstable against one.", "The values with spin–orbit coupling rest on a further run, with no atom moved. All the others leave it out.", "The hull is built from a list of measured and predicted phases of these elements, in the same method. Most of those were relaxed by a learned potential and then loosely by DFT, which in a few left the potential's cell as it was.", "In our tests the cohesive energies of 22 transition metals missed by 0.4 eV per atom on average, and a compound carries its elements' errors in proportion.", "The states at the Fermi level are averaged over about 0.1 eV.", "A label such as Ta1 counts that element's sites, in the structure's order.", "The formation energy is relative to bcc Ta, bcc Mo and rhombohedral Sb.", "Our list of phases has no other structure of this formula, so none was compared."], "structure": {"cell": {"a": 4.586, "b": 6.531, "c": 13.717}, "sites": [["Ta", "4g", 0, 0.232, 0], ["Ta", "8l", 0, 0.256, 0.3284], ["Mo", "2b", 0, 0.5, 0.5], ["Mo", "4i", 0, 0, 0.1686], ["Mo", "4j", 0.5, 0, 0.3389], ["Sb", "2c", 0.5, 0.5, 0]], "relaxed_in": "r²SCAN", "before_relaxation": {"source": "a calculated one from the Alexandria database", "space_group": "Immm", "cell": {"a": 4.602, "b": 6.568, "c": 13.773}, "sites": [["Ta", "4g", 0, 0.2314, 0], ["Ta", "8l", 0, 0.2559, 0.3285], ["Mo", "2b", 0, 0.5, 0.5], ["Mo", "4i", 0, 0, 0.1687], ["Mo", "4j", 0.5, 0, 0.3384], ["Sb", "2c", 0.5, 0.5, 0]]}}, "values": {"formation_energy_eV_per_atom": -0.156, "energy_above_hull_meV_per_atom": 44, "cohesive_energy_eV_per_atom": 6.69, "band_gap_eV": 0.0, "states_at_fermi_level_per_eV_per_atom": 0.46, "unenhanced_sommerfeld_coefficient_mJ_per_K2_per_mol_of_atoms": 1.08, "density_g_per_cm3": 13.64, "volume_Å3_per_atom": 17.12, "magnetic_order": "none", "formation_energy_with_spin_orbit_eV_per_atom": -0.164, "band_gap_with_spin_orbit_eV": 0.0, "states_at_fermi_level_with_spin_orbit_per_eV_per_atom": 0.44, "dimensions_of_bonding": 3, "is_polar": false, "nearest_neighbours_Å": {"Ta–Mo": 2.75, "Ta–Sb": 2.88}, "neighbours": {"Ta1": "6 Mo (2 at 2.75, 2 at 2.76 and 2 at 2.82 Å), 2 Sb at 2.88 Å and 6 Ta (1 at 3.03, 4 at 3.29 and 1 at 3.50 Å)", "Ta2": "7 Mo (1 at 2.76, 3 at 2.79 and 3 at 2.84 Å), 1 Sb at 2.89 Å and 6 Ta at 3.15 to 3.34 Å", "Mo1": "8 Ta (4 at 2.75 and 4 at 2.84 Å), 4 Mo at 3.26 Å and 2 Sb at 3.27 Å", "Mo2": "8 Ta (4 at 2.76 and 4 at 2.79 Å) and 6 Mo (2 at 3.26 and 4 at 3.27 Å)", "Mo3": "8 Ta (2 at 2.79, 2 at 2.82 and 4 at 2.84 Å), 2 Sb at 3.18 Å and 4 Mo at 3.27 Å", "Sb": "8 Ta (4 at 2.88 and 4 at 2.89 Å) and 6 Mo (4 at 3.18 and 2 at 3.27 Å)"}, "lowest_mixture_of_other_formulas": [{"formula": "TaMo", "space_group": "Pm-3m", "share_of_atoms": 0.708, "formation_energy_eV_per_atom": -0.199, "structure_is_from": "OQMD"}, {"formula": "Ta5Sb4", "space_group": "I4/m", "share_of_atoms": 0.188, "formation_energy_eV_per_atom": -0.208, "structure_is_from": "the Materials Project"}, {"formula": "Ta2Mo3", "space_group": "I4/mmm", "share_of_atoms": 0.104, "formation_energy_eV_per_atom": -0.199, "structure_is_from": "Alexandria"}], "energy_above_that_mixture_meV_per_atom": 44}, "notes_on_the_results": {"notes": ["No lower state came from starting with parallel spins."]}, "run_times": {"relaxation_and_ground_state": ["The learned potential PET-MAD, first guess at the structure, which DFT may not use (12 atoms): 12 s on 4 vCPUs (Intel Xeon).", "r²SCAN single point, 4 runs (12 atoms): from 14 s (160 k-points, light settings) to 37 s (160 k-points, spin-polarised, light settings) on 4 vCPUs (Intel Xeon), summing to 1.8 min.", "r²SCAN single point (12 atoms, 480 k-points): 14 s on 16 vCPUs (Intel Xeon).", "r²SCAN relaxation (12 atoms, 192 k-points, 5 steps): 6 s on 16 vCPUs (AMD EPYC).", "r²SCAN single point with band energies (12 atoms, 240 k-points, bands at 193 k-points): 9 s on 16 vCPUs (AMD EPYC).", "r²SCAN single point with density of states (12 atoms, 135 k-points, 1,080-point k-mesh for the density of states): 16 s on 16 vCPUs (Intel Xeon).", "r²SCAN+SOC single point with density of states (12 atoms, 135 k-points, 1,080-point k-mesh for the density of states): 50 s on 16 vCPUs (Intel Xeon).", "Together these used 33 vCPU-minutes."]}}